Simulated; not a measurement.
{"defect": "a vacancy of O", "passivant": "N", "place": "0.7 Å into the orthorhombic HfO₂ from interface 1, orthorhombic HfO₂(100) under amorphous SiO₂", "stack": "orthorhombic HfO₂(100) on amorphous SiO₂", "series": ["the passivants of one O vacancy (at O137, a vacancy of O) in a stack of orthorhombic HfO₂(100) on amorphous SiO₂, by the passivant", "N, at the vacancy that O137 leaves in a stack of orthorhombic HfO₂(100) on amorphous SiO₂, and in stacks of the same bonding, by the share of Zr among Hf and Zr"], "model": "The clean cell has 261 atoms and is 11.3 × 11.3 Å in the plane. It repeats 13 Å of orthorhombic HfO₂ and 13 Å of amorphous SiO₂, with no vacuum. The periodic stack has 13 Å of orthorhombic HfO₂(100), at its own lattice, and 13 Å of amorphous SiO₂, with two abrupt interfaces and no hydrogen. The crystal's longest axis is normal to the interfaces, so it is polarised along them, and not across them. The glass was melted and quenched between the crystal's faces, with springs to keep the crystal whole, on the learned potential NEP89, and then annealed on the learned potential PET-MAD, while a restraint kept the layers from polarising along the normal. This one was chosen from 8 that r²SCAN relaxed, by their energies, gaps, built-in fields and odd coordinations. r²SCAN aged it by keeping whichever of 210 local disturbances lowered it, and relaxed its atoms and its period. It is one model of many possible local structures.", "method": "Plane-wave PAW DFT in our DFT code, with waves that fade out about a cutoff of 510 eV and end at 561, the one k-point (¼, ¼, ¼) and 0.01 eV of Gaussian smearing. The meta-GGA r²SCAN and the screened hybrid HSE06 each relaxed all the atoms, at a fixed lattice. The learned potential PET-MAD, which knows no charge, relaxed 34 starts of the bare defect and 77 with the passivant, and proposed their forms. Rough neutral single points, and then the relaxed states' orbitals, suggested which charges could be stable with the Fermi level between about -0.6 and 6.9 eV on HSE06's scale below. No charge past ±4 was tried, nor past ±2 in a cell that differs from the clean one only by an O atom or an added H. This case is an exception, as its search went on to +5. r²SCAN relaxed the likeliest forms, and any that were built by rule, with the charge +2, +1 or 0 when bare and +5, +4, +3, +2, +1, 0, −1, −2 or −3 with the passivant. In each charge that the bare defect or the passivated one held, it also relaxed any new form among the lowest two that another learned potential found from those forms and 32 or more distortions. For the bare and the passivated defect that search had two rounds, whose starts and forms are counted together, repeats included. The second had more and other distortions, and handed up to twice as many forms to r²SCAN. HSE06 relaxed the lowest of them, and further starts. Each charge's lowest state was then solved again with a free spin and a search for lower electronic states. A charge counts only if it stays at the defect, and its periodic images are removed by this study's own solution of Komsa and Pasquarello's model for layered dielectrics. The single points are only of the charges that HSE06 holds. So small a cell can't show a shallow level. A layer's band edges are calculated apart, in the same functional on a k-mesh, and lined up by the potential at its inner atoms. They are the bulk material's, and lack a thin layer's confinement, though a monolayer's are those of the lone sheet. A crystal's have r²SCAN's shift from spin–orbit coupling, which nothing else has, and a glass's lie in the tails of its bands. No energy has vibrations or temperature.", "known_errors": "Against 10 measured activation energies of H₂'s reaction with dangling bonds and of the H's loss, with zero-point terms, HSE06 was 0.35 eV off on average (16% of their size). That missed our marks, but beat predicting no change between like cases. The others' mean misses were: HISS 0.36 eV (17%), r²SCAN 0.39 eV (18%). At the Si and Ge of a channel, its barriers counted from H₂ in the gas were on average 0.33 eV too low (21%), and its energies to free an H atom 0.48 eV too high (18%). Some of the measured barriers count from H₂ dissolved in the oxide, which could move that first error by 0.1 eV (6%) either way. Those are all in Si, SiGe, SiC or SiO₂, and no other material's, passivant's or step's energy was checked. r²SCAN's anharmonic X–H stretches were on average 2.6% from 12 measured ones, some of them on free surfaces. That failed our check, as it did no better between like cases than predicting no change. Against 10 measured levels of dangling bonds at Si and SiC under SiO₂, HSE06 was 0.58 eV off on average (28% of the gap). That failed our check, as it did no better between like cases than predicting no change. On Si its +1/0 levels were on average 0.31 eV too low (28%), and its 0/−1 levels 0.13 eV too high (12%). Against 46 measured levels of main-group defects in bulk crystals, placed in the middle of such stacks' channels, HSE06 gave a value for 43, and was 0.13 eV off on average (7% of the gap). That missed our marks, but beat predicting no change between like cases. Against 24 measured levels of transition metals placed likewise, HSE06 was 0.18 eV off on average (13% of the gap). That passed our check. Against 9 measured levels in insulators, which are less surely assigned, HSE06 gave a value for 7, and was 0.54 eV off on average (8% of the insulator's calculated gap), mostly too low. That missed our marks, but beat predicting no change between like cases. Against 36 measured valence offsets at insulators, HSE06 was 0.73 eV off on average (36% of their size), mostly too low. That missed our marks, but beat predicting no change between like cases. HSE06's isotropic hyperfine couplings were a median of 22% from 9 measured ones. That missed our marks, but beat predicting no change between like cases. This stack's HSE06 barrier for holes from orthorhombic HfO₂ into amorphous SiO₂, as a mean over its interfaces, is 0.52 eV (52%) under the median of 2 laboratories' measurements. A 4×4 k-mesh moved r²SCAN's formation energies of seven defects by up to 0.03 eV (about 1%) in a stack on Si that is 12 Å wide, and a Si vacancy's by 0.18 eV (about 5%) in one of 11 Å. The search for forms had one round unless the method says two, and it can miss a lower one, above all in a glass. After one round, a harder search put some charge over 0.1 eV lower in r²SCAN in 18 of 70 random defects, by 0.55 eV on average (19% of those formation energies) and up to 1.3. After two, a third round did so in 8 of 50 others, by 0.47 eV on average (23% of those formation energies) and up to 1.0. A state with fewer than two unpaired electrons had our DFT code's light search for lower electronic states, and its standard one lowered none of 180 such states. In 139 defects, VASP's r²SCAN levels on the same structures differed by 0.02 eV on average (0.8% of the first layer's HSE06 gap). In 73 cases drawn at random, a wider search from another seed found a passivated form over 0.1 eV lower in r²SCAN for 21, by up to 3.44 eV (74% of its binding energy). In 69 cases, VASP's r²SCAN binding energy on the same structures differed by 0.03 eV on average (0.5%).", "notes": ["In HSE06's charge +5, +4 and +3 the passivated vacancy has moved or spread, by the test that the bare one has. Such a charge's energies and levels include that rearrangement.", "With the passivant: In r²SCAN charge +4 lies 1.06 eV lower, by its relaxation alone, once the defect has moved to a site nearby, which isn't counted here.", "With the passivant: In HSE06 these atoms have left their sites in the clean stack, by up to 2.3 Å: in charge +5 and +3, N262, O135 and O205; in charge +4, O135 and O205. The energies and levels of such a charge include that rearrangement.", "With the passivant: In charge +5 it lies 0.6 Å into the amorphous SiO₂ from interface 1, orthorhombic HfO₂(100) under amorphous SiO₂."], "conventions": "Edges, levels and orbitals count from each functional's own valence edge of orthorhombic HfO₂, where that layer comes nearest to the bare defect. A built-in field makes that edge vary with depth, which moves any energy that changes the charge. A binding energy is what it takes to remove the passivant, and a reaction energy is negative where passivation gives energy off. An energy at an edge or at mid-gap has the Fermi level there in orthorhombic HfO₂, and each defect in its lowest held charge. Atoms keep their numbers in the clean stack, added ones follow those, and z runs across the layers. Each near atom is at its periodic image nearest the defect, so a bond may cross the cell's edge. An IAO charge is an atom's charge in our DFT code's intrinsic atomic orbitals.", "band_edges_eV": {"HSE06": {"orthorhombic HfO₂": {"valence": 0.0, "conduction": 6.03}, "amorphous SiO₂": {"valence": -0.56, "conduction": 6.91}}, "HISS": {"orthorhombic HfO₂": {"valence": 0.0, "conduction": 6.91}, "amorphous SiO₂": {"valence": -0.61, "conduction": 7.94}}, "TASK": {"orthorhombic HfO₂": {"valence": 0.0, "conduction": 5.81}, "amorphous SiO₂": {"valence": -0.56, "conduction": 7.94}}, "r²SCAN": {"orthorhombic HfO₂": {"valence": 0.0, "conduction": 4.89}, "amorphous SiO₂": {"valence": -0.49, "conduction": 5.87}}, "G₀W₀ from HSE06, in the bulk crystal, on HSE06's scale, with no like correction to the defect's levels": {"known_error": "G₀W₀'s edges aren't shown to be better than the hybrids'. It has no vertex terms or vibrations, its gap of Si is 1.41 eV, or 26% over the 1.12 measured at room temperature, and a start from r²SCAN made seven crystals' gaps 6 to 15% narrower.", "orthorhombic HfO₂": {"valence": -0.82, "conduction": 6.08}}}, "binding_energy_eV": {"against a free N atom": {"with both in charge +2": {"HSE06": 1.99, "HISS": 1.85, "r²SCAN": 2.03}, "with both in charge +1": {"HSE06": 4.03, "HISS": 3.89, "r²SCAN": 4.04}, "with both in charge 0": {"HSE06": 6.08, "HISS": 6.1, "r²SCAN": 6.3}, "at the valence edge": {"HSE06": 7.86, "HISS": 9.16, "r²SCAN": 5.4}, "at mid-gap": {"HSE06": 2.85, "HISS": 2.34, "r²SCAN": 3.73}, "at the conduction edge": {"HSE06": 9.17, "HISS": 9.28, "r²SCAN": 9.01}}}, "reaction_energy_at_mid-gap_eV": {"exchanging atoms with N₂ molecules": {"HSE06": 2.05, "HISS": 2.34, "r²SCAN": 1.06}, "from NH₃, giving off 3/2 H₂": {"HSE06": 3.16, "HISS": 3.57, "r²SCAN": 2.05}}, "effect on the gap of orthorhombic HfO₂": {"bare, it has a deep level in the gap; with the passivant, it has a deep level in the gap, though the search didn't reach charge +7, which may be lower": ["HSE06", "HISS", "TASK", "r²SCAN"]}, "lowest_held_charges_as_the_Fermi_level_rises_through_that_gap": {"passivated": {"HSE06": ["+5", "+3", "+2", "+1", "0", "−1"], "HISS": ["+5", "+3", "+2", "+1", "0", "−1"], "TASK": ["+5", "+3", "+2", "0", "−1"], "r²SCAN": ["+5", "+3", "+2", "+1", "0", "−1"]}}, "charge_transition_levels_eV": {"bare": {"+2/+1": {"HSE06": 4.44, "HISS": 5.06, "TASK": 3.93, "r²SCAN": 3.59}, "+1/0": {"HSE06": 4.89, "HISS": 5.6, "TASK": 4.51, "r²SCAN": 4.13}}, "passivated": {"+5/+3": {"HSE06": 1.8, "HISS": 2.28, "TASK": 1.51, "r²SCAN": 0.99}, "+4/+3, which are never the lowest together in HSE06": {"r²SCAN": 0.55}, "+3/+2": {"HSE06": 2.27, "HISS": 2.75, "TASK": 1.52, "r²SCAN": 1.38}, "+2/+1": {"HSE06": 2.39, "HISS": 3.03, "TASK": 1.75, "r²SCAN": 1.58}, "+1/0": {"HSE06": 2.85, "HISS": 3.39, "TASK": 1.74, "r²SCAN": 1.87}, "0/−1": {"HSE06": 2.94, "HISS": 3.73, "TASK": 2.22, "r²SCAN": 2.18}}}, "agreement_of_the_functionals": {"spread_of_the_binding_energy_at_mid-gap": "1.39 eV, or 49% of HSE06's binding energy", "all_give_the_reaction_with_the_elements_one_sign": true}, "bare_at_mid-gap_in_HSE06": [{"charge": "+2", "net_spin_moment_mu_B": 0, "atoms": [{"atom": "Hf45", "bonds_angstrom": {"O100": 2.029, "O117": 2.047, "O101": 2.052, "O127": 2.081, "O134": 2.117, "O225": 2.155}, "iao_charge": 1.57, "iao_charge_in_the_clean_stack": 1.51}, {"atom": "Hf49", "bonds_angstrom": {"O229": 1.969, "O132": 2.06, "O126": 2.065, "O115": 2.111, "O106": 2.311, "O250": 2.401, "O205": 2.557}, "iao_charge": 1.62, "iao_charge_in_the_clean_stack": 1.63}], "distances_across_the_defect_angstrom": {"Hf45–Hf49": 3.92}, "new_bonds_angstrom": {"Hf49–O106": 2.31, "Hf49–O250": 2.4}, "largest_move_of_a_host_atom_angstrom": {"within 5 Å": 0.89, "beyond": 0.26}, "localised_orbitals": [{"eV": 5.54, "spin": "both", "filling": 0.0, "share_on_the_near_atoms": 0.71, "largest_shares": {"Hf45": 0.35, "O229": 0.08, "O127": 0.07}}], "included_correction_for_periodic_images_eV": 0.16}], "passivated_in_HSE06": [{"charge": "+5", "net_spin_moment_mu_B": 0, "atoms": [{"atom": "N262", "bonds_angstrom": {"O229": 1.229, "O196": 1.236, "Hf49": 2.264}, "bond_angles_degrees": [82.5, 120.8, 154.3], "iao_charge": 0.36}, {"atom": "Hf43", "bonds_angstrom": {"O147": 1.976, "O94": 1.993, "O128": 2.019, "O115": 2.078, "O105": 2.105, "O135": 2.32}, "iao_charge": 1.52, "iao_charge_in_the_clean_stack": 1.52}, {"atom": "O196", "bonds_angstrom": {"N262": 1.236, "Hf45": 2.63}, "bond_angles_degrees": [130.2], "iao_charge": -0.34, "iao_charge_in_the_clean_stack": -0.81}, {"atom": "O205", "bonds_angstrom": {"Si159": 1.617, "Si187": 1.619}, "bond_angles_degrees": [135.5], "iao_charge": -0.91, "iao_charge_in_the_clean_stack": -0.86}, {"atom": "Hf49", "bonds_angstrom": {"O126": 1.96, "O115": 1.997, "O106": 2.006, "O132": 2.058, "N262": 2.264, "O250": 2.48}, "iao_charge": 1.52, "iao_charge_in_the_clean_stack": 1.63}, {"atom": "O229", "bonds_angstrom": {"N262": 1.229, "Si176": 1.798}, "bond_angles_degrees": [120.2], "iao_charge": -0.28, "iao_charge_in_the_clean_stack": -0.85}, {"atom": "Hf50", "bonds_angstrom": {"O127": 1.937, "O119": 2.02, "O135": 2.115, "O105": 2.121, "O214": 2.163, "O242": 2.388}, "iao_charge": 1.63, "iao_charge_in_the_clean_stack": 1.58}, {"atom": "Si159", "bonds_angstrom": {"O237": 1.59, "O138": 1.607, "O205": 1.617, "O135": 1.675}, "bond_angles_degrees": [104.4, 104.6, 105.8, 106.4, 117.8, 118.7], "iao_charge": 1.82, "iao_charge_in_the_clean_stack": 1.78}], "new_bonds_angstrom": {"Hf43–O135": 2.32, "Hf45–O196": 2.63, "Hf49–O250": 2.48, "Hf49–N262": 2.26, "Si159–O205": 1.62, "O196–N262": 1.24, "O229–N262": 1.23}, "broken_bonds_angstrom": {"Hf43–O196": 3.87, "Hf43–O205": 3.31, "Hf49–O205": 3.99, "Hf49–O229": 3.41, "Hf50–O196": 3.82, "Si159–O196": 3.05}, "largest_move_of_a_host_atom_angstrom": {"within 5 Å": 3.11, "beyond": 0.59}, "localised_orbitals": [{"eV": 1.97, "spin": "both", "filling": 0.0, "share_on_the_near_atoms": 0.97, "largest_shares": {"N262": 0.45, "O196": 0.23, "O229": 0.21}}], "included_correction_for_periodic_images_eV": 1.34}, {"charge": "+4", "net_spin_moment_mu_B": 1, "atoms": [{"atom": "N262", "bonds_angstrom": {"O196": 1.302, "O229": 1.356, "Hf45": 2.464}, "bond_angles_degrees": [107.9, 119.0, 133.1], "iao_charge": 0.08}, {"atom": "Hf43", "bonds_angstrom": {"O147": 1.979, "O94": 2.015, "O128": 2.024, "O105": 2.088, "O115": 2.125, "O135": 2.293}, "iao_charge": 1.54, "iao_charge_in_the_clean_stack": 1.52}, {"atom": "O196", "bonds_angstrom": {"N262": 1.302, "Hf49": 2.045}, "bond_angles_degrees": [95.6], "iao_charge": -0.42, "iao_charge_in_the_clean_stack": -0.81}, {"atom": "O205", "bonds_angstrom": {"Si187": 1.603, "Si159": 1.61}, "bond_angles_degrees": [137.9], "iao_charge": -0.9, "iao_charge_in_the_clean_stack": -0.86}, {"atom": "Hf49", "bonds_angstrom": {"O126": 1.964, "O106": 2.032, "O196": 2.045, "O132": 2.064, "O115": 2.108, "O250": 2.384}, "iao_charge": 1.56, "iao_charge_in_the_clean_stack": 1.63}, {"atom": "O229", "bonds_angstrom": {"N262": 1.356, "Si176": 1.685}, "bond_angles_degrees": [105.7], "iao_charge": -0.51, "iao_charge_in_the_clean_stack": -0.85}, {"atom": "Hf50", "bonds_angstrom": {"O127": 1.938, "O119": 2.019, "O135": 2.074, "O105": 2.13, "O214": 2.155, "O242": 2.429}, "iao_charge": 1.62, "iao_charge_in_the_clean_stack": 1.58}, {"atom": "Si159", "bonds_angstrom": {"O138": 1.595, "O237": 1.603, "O205": 1.61, "O135": 1.686}, "bond_angles_degrees": [100.5, 107.0, 108.5, 108.5, 114.8, 117.6], "iao_charge": 1.82, "iao_charge_in_the_clean_stack": 1.78}], "new_bonds_angstrom": {"Hf43–O135": 2.29, "Hf45–N262": 2.46, "Hf49–O106": 2.03, "Hf49–O196": 2.04, "Hf49–O250": 2.38, "Si159–O205": 1.61, "O196–N262": 1.3, "O229–N262": 1.36}, "broken_bonds_angstrom": {"Hf43–O196": 2.99, "Hf43–O205": 3.39, "Hf49–O205": 4.18, "Hf49–O229": 3.12, "Hf50–O196": 3.78, "Si159–O196": 2.68}, "largest_move_of_a_host_atom_angstrom": {"within 5 Å": 2.61, "beyond": 0.58}, "hirshfeld_spins": {"N262": 0.51, "O196": 0.21, "O229": 0.12}, "hyperfine_couplings_MHz": [{"atom": "N262", "isotope": "N-14", "isotropic": 36.6, "principal_values": [-0.2, 1.2, 108.8]}, {"atom": "O196", "isotope": "O-17", "isotropic": -26.1, "principal_values": [-103.3, 11.3, 13.6]}, {"atom": "O229", "isotope": "O-17", "isotropic": -33.1, "principal_values": [-73.5, -14.0, -11.7]}, {"atom": "Si176", "isotope": "Si-29", "isotropic": -47.5, "principal_values": [-54.6, -44.2, -43.7]}], "localised_orbitals": [{"eV": -0.22, "spin": "up", "filling": 1.0, "share_on_the_near_atoms": 0.95, "largest_shares": {"N262": 0.41, "O196": 0.23, "O229": 0.14}}, {"eV": 2.93, "spin": "down", "filling": 0.0, "share_on_the_near_atoms": 0.95, "largest_shares": {"N262": 0.45, "O196": 0.18, "O229": 0.1, "Hf49": 0.07}}], "included_correction_for_periodic_images_eV": 0.77}, {"charge": "+3", "net_spin_moment_mu_B": 0, "atoms": [{"atom": "N262", "bonds_angstrom": {"O115": 1.421, "O196": 1.437, "Hf49": 2.182, "Hf43": 2.19}, "bond_angles_degrees": [66.7, 67.9, 76.2, 101.5, 107.8, 134.3], "iao_charge": -0.15}, {"atom": "Hf43", "bonds_angstrom": {"O94": 2.049, "O147": 2.076, "O105": 2.092, "O128": 2.096, "O196": 2.12, "N262": 2.19, "O135": 2.305, "O115": 2.31}, "iao_charge": 1.46, "iao_charge_in_the_clean_stack": 1.52}, {"atom": "O205", "bonds_angstrom": {"Si187": 1.596, "Si159": 1.603}, "bond_angles_degrees": [138.9], "iao_charge": -0.9, "iao_charge_in_the_clean_stack": -0.86}, {"atom": "Hf47", "bonds_angstrom": {"O134": 1.981, "O199": 1.991, "O130": 2.02, "O120": 2.119, "O190": 2.159, "O101": 2.35}, "iao_charge": 1.62, "iao_charge_in_the_clean_stack": 1.56}, {"atom": "O147", "bonds_angstrom": {"Si187": 1.667, "Hf43": 2.076, "Hf48": 2.237}, "bond_angles_degrees": [105.2, 113.7, 135.0], "iao_charge": -0.84, "iao_charge_in_the_clean_stack": -0.86}, {"atom": "Hf49", "bonds_angstrom": {"O229": 1.935, "O126": 2.059, "O132": 2.08, "O196": 2.085, "N262": 2.182, "O250": 2.186, "O106": 2.527}, "iao_charge": 1.52, "iao_charge_in_the_clean_stack": 1.63}, {"atom": "O115", "bonds_angstrom": {"N262": 1.421, "Hf34": 2.106, "Hf38": 2.243, "Hf43": 2.31}, "bond_angles_degrees": [67.1, 99.8, 103.8, 112.2, 114.2, 133.6], "iao_charge": -0.48, "iao_charge_in_the_clean_stack": -0.8}, {"atom": "Hf50", "bonds_angstrom": {"O127": 1.942, "O119": 2.023, "O135": 2.059, "O105": 2.115, "O214": 2.144, "O242": 2.535}, "iao_charge": 1.61, "iao_charge_in_the_clean_stack": 1.58}], "new_bonds_angstrom": {"Hf43–O135": 2.3, "Hf43–N262": 2.19, "Hf48–O147": 2.24, "Hf49–O106": 2.53, "Hf49–O196": 2.08, "Hf49–O250": 2.19, "Hf49–N262": 2.18, "O115–N262": 1.42, "Si159–O205": 1.6, "O196–N262": 1.44}, "broken_bonds_angstrom": {"Hf43–O205": 3.38, "Hf47–O147": 3.11, "Hf49–O115": 2.95, "Hf49–O205": 4.15, "Hf50–O196": 4.34, "Si159–O196": 3.24}, "largest_move_of_a_host_atom_angstrom": {"within 5 Å": 2.77, "beyond": 0.75}, "localised_orbitals": [{"eV": 0.03, "spin": "both", "filling": 1.0, "share_on_the_near_atoms": 0.91, "largest_shares": {"N262": 0.38, "O115": 0.2, "O196": 0.12}}, {"eV": 5.11, "spin": "both", "filling": 0.0, "share_on_the_near_atoms": 0.6, "largest_shares": {"Hf50": 0.21, "Hf43": 0.16, "Hf39": 0.06, "O105": 0.06}}], "included_correction_for_periodic_images_eV": 0.43}, {"charge": "+2", "net_spin_moment_mu_B": 1, "atoms": [{"atom": "N262", "bonds_angstrom": {"O244": 1.342, "Hf45": 2.109, "Hf49": 2.201}, "bond_angles_degrees": [85.4, 123.0, 128.1], "iao_charge": -0.32}, {"atom": "O244", "bonds_angstrom": {"N262": 1.342, "Si176": 1.751}, "bond_angles_degrees": [107.8], "iao_charge": -0.39, "iao_charge_in_the_clean_stack": -0.93}, {"atom": "Si177", "bonds_angstrom": {"O232": 1.587, "O134": 1.637, "O243": 1.648, "O225": 1.648}, "bond_angles_degrees": [93.1, 93.3, 112.7, 115.5, 116.3, 122.2], "iao_charge": 1.78, "iao_charge_in_the_clean_stack": 1.78}], "new_bonds_angstrom": {"Hf45–N262": 2.11, "Hf49–O106": 2.42, "Hf49–O250": 2.54, "Hf49–N262": 2.2, "Si177–O243": 1.65, "O244–N262": 1.34}, "broken_bonds_angstrom": {"Si177–O244": 3.25}, "largest_move_of_a_host_atom_angstrom": {"within 5 Å": 1.45, "beyond": 0.26}, "hirshfeld_spins": {"N262": 0.55, "O244": 0.27}, "hyperfine_couplings_MHz": [{"atom": "O244", "isotope": "O-17", "isotropic": -34.1, "principal_values": [-138.0, 16.5, 19.2]}, {"atom": "N262", "isotope": "N-14", "isotropic": 29.5, "principal_values": [-4.7, -2.4, 95.6]}, {"atom": "O126", "isotope": "O-17", "isotropic": -12.8, "principal_values": [-21.5, -8.6, -8.3]}, {"atom": "O196", "isotope": "O-17", "isotropic": -5.3, "principal_values": [-12.2, -2.0, -1.9]}], "localised_orbitals": [{"eV": -0.26, "spin": "up", "filling": 1.0, "share_on_the_near_atoms": 0.62, "largest_shares": {"N262": 0.3, "O244": 0.11, "O199": 0.08}}, {"eV": 0.0, "spin": "down", "filling": 1.0, "share_on_the_near_atoms": 0.85, "largest_shares": {"N262": 0.44, "O244": 0.16}}, {"eV": 0.15, "spin": "up", "filling": 1.0, "share_on_the_near_atoms": 0.94, "largest_shares": {"N262": 0.44, "O244": 0.29}}, {"eV": 3.49, "spin": "down", "filling": 0.0, "share_on_the_near_atoms": 0.95, "largest_shares": {"N262": 0.49, "O244": 0.24}}], "included_correction_for_periodic_images_eV": 0.23}, {"charge": "+1", "net_spin_moment_mu_B": 0, "atoms": [{"atom": "N262", "bonds_angstrom": {"O244": 1.503, "Hf45": 2.031, "Hf49": 2.134}, "bond_angles_degrees": [74.3, 117.3, 121.1], "iao_charge": -0.56}, {"atom": "Si177", "bonds_angstrom": {"O232": 1.592, "O134": 1.633, "O225": 1.635, "O243": 1.648}, "bond_angles_degrees": [93.6, 96.1, 111.2, 115.7, 116.5, 120.3], "iao_charge": 1.77, "iao_charge_in_the_clean_stack": 1.78}, {"atom": "O244", "bonds_angstrom": {"N262": 1.503, "Si176": 1.683, "Hf45": 2.176}, "bond_angles_degrees": [64.0, 103.0, 154.8], "iao_charge": -0.54, "iao_charge_in_the_clean_stack": -0.93}], "new_bonds_angstrom": {"Hf45–O244": 2.18, "Hf45–N262": 2.03, "Hf49–O106": 2.56, "Hf49–N262": 2.13, "Si177–O243": 1.65, "O244–N262": 1.5}, "broken_bonds_angstrom": {"Si177–O244": 3.2}, "largest_move_of_a_host_atom_angstrom": {"within 5 Å": 1.46, "beyond": 0.31}, "localised_orbitals": [{"eV": 0.23, "spin": "both", "filling": 1.0, "share_on_the_near_atoms": 0.83, "largest_shares": {"N262": 0.47, "O244": 0.08}}, {"eV": 1.35, "spin": "both", "filling": 1.0, "share_on_the_near_atoms": 0.94, "largest_shares": {"N262": 0.5, "O244": 0.24}}], "included_correction_for_periodic_images_eV": 0.05}, {"charge": "0", "net_spin_moment_mu_B": 1, "atoms": [{"atom": "N262", "bonds_angstrom": {"Hf45": 2.089, "Hf49": 2.125, "Hf50": 2.656}, "bond_angles_degrees": [93.6, 113.1, 150.1], "iao_charge": -0.68}], "new_bonds_angstrom": {"Hf45–N262": 2.09, "Hf49–N262": 2.12, "Hf50–N262": 2.66}, "largest_move_of_a_host_atom_angstrom": {"within 5 Å": 0.19, "beyond": 0.07}, "hirshfeld_spins": {"N262": 0.74}, "hyperfine_couplings_MHz": [{"atom": "N262", "isotope": "N-14", "isotropic": 21.8, "principal_values": [-16.2, -15.4, 96.9]}, {"atom": "O115", "isotope": "O-17", "isotropic": -16.7, "principal_values": [-28.6, -10.9, -10.7]}, {"atom": "O100", "isotope": "O-17", "isotropic": -11.4, "principal_values": [-26.1, -4.1, -4.0]}, {"atom": "Hf45", "isotope": "Hf-177", "isotropic": -22.7, "principal_values": [-24.5, -23.3, -20.4]}], "localised_orbitals": [{"eV": 0.42, "spin": "up", "filling": 1.0, "share_on_the_near_atoms": 0.89, "largest_shares": {"N262": 0.51, "O135": 0.1, "O100": 0.09, "O229": 0.08}}, {"eV": 0.51, "spin": "down", "filling": 1.0, "share_on_the_near_atoms": 0.84, "largest_shares": {"N262": 0.48}}, {"eV": 0.62, "spin": "up", "filling": 1.0, "share_on_the_near_atoms": 0.86, "largest_shares": {"N262": 0.54, "O196": 0.11}}, {"eV": 1.01, "spin": "down", "filling": 1.0, "share_on_the_near_atoms": 0.89, "largest_shares": {"N262": 0.58, "O196": 0.09}}, {"eV": 4.12, "spin": "down", "filling": 0.0, "share_on_the_near_atoms": 0.93, "largest_shares": {"N262": 0.61}}], "included_correction_for_periodic_images_eV": 0.0}, {"charge": "−1", "net_spin_moment_mu_B": 0, "atoms": [{"atom": "N262", "bonds_angstrom": {"Hf45": 1.975, "Hf49": 1.995, "Hf50": 2.51}, "bond_angles_degrees": [95.4, 111.4, 149.5], "iao_charge": -0.88}], "new_bonds_angstrom": {"Hf45–N262": 1.98, "Hf49–N262": 1.99, "Hf50–N262": 2.51}, "largest_move_of_a_host_atom_angstrom": {"within 5 Å": 0.22, "beyond": 0.1}, "localised_orbitals": [{"eV": 0.82, "spin": "both", "filling": 1.0, "share_on_the_near_atoms": 0.82, "largest_shares": {"N262": 0.5}}, {"eV": 1.28, "spin": "both", "filling": 1.0, "share_on_the_near_atoms": 0.88, "largest_shares": {"N262": 0.55, "O196": 0.11}}, {"eV": 1.9, "spin": "both", "filling": 1.0, "share_on_the_near_atoms": 0.94, "largest_shares": {"N262": 0.62}}], "included_correction_for_periodic_images_eV": 0.04, "near_atoms_angstrom": {"N262": [-0.08, -0.07, 0.07], "Hf49": [1.3, 1.37, 0.19], "Hf45": [-1.76, 0.61, -0.71], "Hf50": [-0.65, -2.49, -0.21], "O115": [0.24, -1.66], "O196": [1.22, -2.27, 0.8], "O100": [-0.73, 0.78, -2.53], "O127": [-2.07, -1.46, -1.12], "O229": [0.75, 1.85, 2.06], "O205": [2.7, -0.23, 1.04], "O105": [0.83, -2.11, -1.87], "O135": [-1.04, 1.75], "Si159": [0.45, -1.88, 2.26], "O126": [0.31, 2.84, -0.99], "Hf43": [2.51, -1.55, -0.68], "Si176": [-0.05, 0.91, 3.07], "O244": [-1.62, 0.7, 2.72]}}], "higher_forms_with_the_passivant": {"charge +5": {"r²SCAN": [{"eV_higher": 0.6, "net_spin_moment_mu_B": 0, "new_bonds_angstrom": {"Hf43–O135": 2.31, "Hf45–O196": 2.19, "Hf49–O106": 2.13, "Hf49–O250": 2.41, "Si159–O205": 1.62, "Si177–O243": 1.65, "O196–N262": 1.49, "O229–N262": 1.45, "O244–N262": 1.42}, "broken_bonds_angstrom": {"Hf43–O196": 3.98, "Hf43–O205": 3.26, "Hf49–O205": 3.87, "Hf49–O229": 2.86, "Hf50–O196": 3.85, "Si159–O196": 3.45, "Si177–O244": 2.84}}]}, "charge +4": {"r²SCAN": [{"eV_higher": 0.23, "net_spin_moment_mu_B": 1, "new_bonds_angstrom": {"Hf43–O135": 2.3, "Hf48–O147": 2.29, "Hf49–O196": 2.2, "Hf49–O250": 2.1, "O115–N262": 1.33, "Si159–O205": 1.6, "O196–N262": 1.36}, "broken_bonds_angstrom": {"Hf43–O205": 3.37, "Hf47–O147": 3.08, "Hf49–O115": 3.13, "Hf49–O205": 4.19, "Hf50–O196": 4.24, "Si159–O196": 3.11}}]}, "charge +3": {"HSE06": [{"eV_higher": 0.08, "net_spin_moment_mu_B": 0, "new_bonds_angstrom": {"Hf43–O135": 2.16, "Hf45–O196": 2.07, "Hf49–O106": 2.14, "Hf49–O250": 2.39, "Hf49–N262": 2.04, "Si159–O205": 1.62, "O196–N262": 1.36, "O229–N262": 1.46}, "broken_bonds_angstrom": {"Hf43–O196": 3.72, "Hf43–O205": 3.44, "Hf44–O242": 2.84, "Hf46–O98": 2.9, "Hf49–O205": 3.96, "Si159–O196": 3.07}}], "r²SCAN": [{"eV_higher": 0.11, "net_spin_moment_mu_B": 0, "new_bonds_angstrom": {"Hf43–O135": 2.16, "Hf45–O196": 2.08, "Hf49–O250": 2.41, "Hf49–N262": 2.04, "Si159–O205": 1.62, "O196–N262": 1.36, "O229–N262": 1.52}, "broken_bonds_angstrom": {"Hf43–O196": 3.75, "Hf43–O205": 3.43, "Hf46–O98": 2.91, "Hf49–O205": 3.95, "Si159–O196": 3.06}}, {"eV_higher": 0.23, "net_spin_moment_mu_B": 0, "new_bonds_angstrom": {"Hf43–O135": 2.29, "Hf45–N262": 2.46, "Hf49–O106": 2.13, "Hf49–O196": 2.08, "Hf49–O250": 2.37, "Hf49–N262": 2.16, "Si159–O205": 1.61, "O196–N262": 1.46, "O229–N262": 1.47}, "broken_bonds_angstrom": {"Hf43–O205": 3.39, "Hf49–O205": 4.32, "Hf50–O196": 3.77}}, {"eV_higher": 0.88, "net_spin_moment_mu_B": 0, "new_bonds_angstrom": {"Hf49–O106": 2.37, "Hf49–O250": 2.3, "Si159–O205": 1.71, "O196–N262": 1.22}, "broken_bonds_angstrom": {"Hf34–O115": 2.92, "Hf49–O205": 3.73, "Si159–O196": 2.88}}, {"eV_higher": 1.17, "net_spin_moment_mu_B": 0, "new_bonds_angstrom": {"Hf49–O106": 2.33, "Hf49–O250": 2.48, "Hf49–N262": 2.3, "Si177–O243": 1.65, "O244–N262": 1.24}, "broken_bonds_angstrom": {"Si177–O244": 3.25}}, {"eV_higher": 1.52, "net_spin_moment_mu_B": 0, "new_bonds_angstrom": {"Hf45–N262": 2.11, "Hf49–O106": 2.43, "O100–N262": 1.48, "O126–N262": 1.42}}, {"eV_higher": 1.74, "net_spin_moment_mu_B": 0, "new_bonds_angstrom": {"Hf45–N262": 2.33, "Hf49–O106": 2.16, "Hf49–O250": 2.35, "Hf49–N262": 2.24, "Hf50–O92": 2.48, "O196–N262": 1.47, "O229–N262": 1.46}, "broken_bonds_angstrom": {"Hf49–O205": 2.89}}, {"eV_higher": 1.85, "net_spin_moment_mu_B": 0, "new_bonds_angstrom": {"Hf45–N262": 2.42, "Hf49–O106": 2.08, "Hf49–O250": 2.39, "Hf49–N262": 2.22, "O229–N262": 1.26}}, {"eV_higher": 1.99, "net_spin_moment_mu_B": 0, "new_bonds_angstrom": {"Hf45–O126": 2.34, "Hf45–N262": 2.29, "Hf49–O250": 2.24, "Hf49–N262": 2.13, "O115–N262": 1.45, "O126–N262": 1.46}, "broken_bonds_angstrom": {"Hf44–O126": 3.09, "Hf46–O103": 2.97}}]}, "charge +2": {"HSE06": [{"eV_higher": 0.17, "net_spin_moment_mu_B": 1, "new_bonds_angstrom": {"Hf43–N262": 2.19, "Hf45–O244": 2.04, "Hf49–O106": 2.47, "Hf49–O244": 2.36, "Hf49–O250": 2.47, "Hf49–N262": 2.18, "Si177–O243": 1.65, "O205–N262": 1.35}, "broken_bonds_angstrom": {"Hf43–O205": 3.09, "Hf49–O205": 3.19, "Si177–O244": 3.67}}], "r²SCAN": [{"eV_higher": 0.14, "net_spin_moment_mu_B": 1, "new_bonds_angstrom": {"Hf43–N262": 2.18, "Hf45–O244": 2.03, "Hf49–O106": 2.44, "Hf49–O244": 2.38, "Hf49–O250": 2.5, "Hf49–N262": 2.18, "Si177–O243": 1.65, "O205–N262": 1.36}, "broken_bonds_angstrom": {"Hf43–O205": 3.09, "Hf49–O205": 3.21, "Si177–O244": 3.67}}, {"eV_higher": 0.23, "net_spin_moment_mu_B": 1, "new_bonds_angstrom": {"Hf45–N262": 2.26, "Hf49–O250": 2.47, "O229–N262": 1.38}}, {"eV_higher": 0.4, "net_spin_moment_mu_B": 1, "new_bonds_angstrom": {"Hf34–O196": 2.24, "Hf39–O56": 2.66, "Hf43–O135": 2.3, "Hf48–O147": 2.38, "Hf49–O106": 2.44, "Hf49–O250": 2.35, "Si159–O205": 1.61, "O196–N262": 1.34}, "broken_bonds_angstrom": {"Hf23–O73": 3.07, "Hf34–O115": 3.64, "Hf43–O205": 3.28, "Hf47–O147": 3.09, "Hf49–O205": 3.89, "Si159–O196": 3.69}}, {"eV_higher": 0.69, "net_spin_moment_mu_B": 1, "new_bonds_angstrom": {"Hf45–O244": 2.02, "Hf45–N262": 2.23, "Hf49–N262": 2.16, "O126–N262": 1.36, "O135–Si169": 1.86, "Si177–O243": 1.65}, "broken_bonds_angstrom": {"Hf46–O98": 3.03, "Hf49–O126": 2.92, "Si177–O244": 3.23}}, {"eV_higher": 1.02, "net_spin_moment_mu_B": 1, "new_bonds_angstrom": {"Hf45–N262": 2.25, "Hf49–O250": 2.29, "O115–N262": 1.4}, "broken_bonds_angstrom": {"Hf38–O115": 3.07}}, {"eV_higher": 1.19, "net_spin_moment_mu_B": 1, "new_bonds_angstrom": {"Hf45–N262": 2.06, "Hf49–O106": 2.36, "Hf49–O250": 2.59, "Hf49–N262": 2.22, "O100–N262": 1.41}}, {"eV_higher": 1.29, "net_spin_moment_mu_B": 1, "new_bonds_angstrom": {"Hf45–N262": 2.24, "Hf49–O106": 2.51, "Hf49–O250": 2.42, "Hf49–N262": 2.22, "O196–N262": 1.41}}, {"eV_higher": 2.41, "net_spin_moment_mu_B": 1, "new_bonds_angstrom": {"Hf43–O135": 2.35, "Hf43–N262": 2.2, "Hf47–O94": 2.57, "Hf48–O147": 2.19, "Hf49–O106": 2.48, "Hf49–O196": 2.08, "Hf49–N262": 2.18, "O115–N262": 1.46, "Si159–O205": 1.6, "O196–N262": 1.44}, "broken_bonds_angstrom": {"Hf43–O205": 3.46, "Hf47–O147": 3.05, "Hf49–O115": 2.97, "Hf49–O205": 4.16, "Hf50–O196": 4.39, "Si159–O196": 3.29}}, {"eV_higher": 2.78, "net_spin_moment_mu_B": 1, "new_bonds_angstrom": {"Hf43–O135": 2.33, "Hf45–N262": 2.37, "Hf49–O106": 2.14, "Hf49–O196": 2.04, "Hf49–O250": 2.43, "Si159–O205": 1.61, "O196–N262": 1.44, "O229–N262": 1.47}, "broken_bonds_angstrom": {"Hf43–O205": 3.43, "Hf49–O205": 4.23, "Hf50–O196": 3.68, "Si159–O196": 2.54}}]}, "charge +1": {"HSE06": [{"eV_higher": 0.06, "net_spin_moment_mu_B": 0, "new_bonds_angstrom": {"Hf45–N262": 2.11, "Hf49–O106": 2.33, "Hf49–N262": 2.05, "O229–N262": 1.51}}], "r²SCAN": [{"eV_higher": 0.06, "net_spin_moment_mu_B": 0, "new_bonds_angstrom": {"Hf45–N262": 2.12, "Hf49–O106": 2.32, "Hf49–N262": 2.06, "O229–N262": 1.55}}, {"eV_higher": 0.56, "net_spin_moment_mu_B": 2, "new_bonds_angstrom": {"Hf45–N262": 2.16, "Hf49–O106": 2.48}}, {"eV_higher": 0.71, "net_spin_moment_mu_B": 0, "new_bonds_angstrom": {"Hf49–O250": 2.42, "Hf49–N262": 2.14, "O115–N262": 1.57}, "broken_bonds_angstrom": {"Hf38–O115": 2.88}}, {"eV_higher": 0.9, "net_spin_moment_mu_B": 0, "new_bonds_angstrom": {"Hf45–N262": 2.0, "Hf49–O106": 2.48, "O100–N262": 1.6}}, {"eV_higher": 1.15, "net_spin_moment_mu_B": 0, "new_bonds_angstrom": {"Hf45–N262": 2.1, "Hf49–N262": 2.16, "O196–N262": 1.51}}]}}, "charges_tried_and_not_held_with_the_passivant": {"r²SCAN": {"−2": "an electron lay in the stack's own empty states, wholly or in part", "−3": "an electron lay in the stack's own empty states, wholly or in part"}}, "run_times": ["r²SCAN relaxation in our DFT code (261 atoms): 95 s on 16 vCPUs (AMD EPYC).", "search of the defect's forms with the learned potential PET-MAD, 4 runs (260 to 261 atoms): 170 to 449 s each on 16 vCPUs (AMD EPYC).", "r²SCAN single point with a search for lower states in our DFT code (261 atoms): 261 s on 16 vCPUs (AMD EPYC).", "r²SCAN rough single points on the proposed forms in our DFT code, 7 runs (260 to 261 atoms): 97 to 354 s each on 16 vCPUs (AMD EPYC, AMD EPYC 9755, Intel Xeon, Intel Xeon 6975P-C).", "r²SCAN relaxation in our DFT code, 64 runs (260 to 261 atoms): 12 to 68 s each on one H100.", "relaxations with a learned potential, and not DFT, 18 runs (260 to 261 atoms): 4 to 23 s each on one shared H100.", "r²SCAN single point with a search for lower states in our DFT code, 11 runs (260 to 261 atoms): 17 to 30 s each on one H100.", "HSE06 relaxation in our DFT code (261 atoms): 481 s on 32 vCPUs (AMD EPYC).", "HSE06 single point with a search for lower states in our DFT code (261 atoms): 63 s on one H200.", "HSE06 relaxation in our DFT code, 15 runs (260 to 261 atoms): 22 to 70 s each on one H100.", "HSE06 single point with a search for lower states in our DFT code, 10 runs (260 to 261 atoms): 55 to 76 s each on one H100.", "HISS single point with a search for lower states in our DFT code, 10 runs (260 to 261 atoms): 70 to 92 s each on one H100.", "HISS single point with a search for lower states in our DFT code (261 atoms): 75 s on one H200.", "TASK single point with a search for lower states in our DFT code, 10 runs (260 to 261 atoms): 18 to 32 s each on one H100.", "TASK single point with a search for lower states in our DFT code (261 atoms): 414 s on 16 vCPUs (AMD EPYC)."]}